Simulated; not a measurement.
{"formula": "C16H12I2MnN8", "space_group": "C2/c", "property": "magnetocrystalline anisotropy and orbital moments", "method": {"name": "r²SCAN with spin–orbit coupling, in the projected form, by second variation", "program": "dft", "known_error": "On insulators with first-row d³ or high-spin d⁵ ions in our tests, it missed the measured anisotropy by up to 0.35 meV per magnetic atom. On eight of those in the DFT code, second variation missed by up to 0.13 meV, which was half of that crystal's measured value, and gave the wrong sign for one with a tiny anisotropy. r²SCAN has no unique form for spins that can tilt. On 60 random magnets with small cells, in the DFT code but with older PAW data and coarser k-meshes, the spin–orbit part in its multicollinear form, which we trust less, differed from the projected form's by a median of 21%, and had the other sign for 6. In the projected form, second variation came within 10% of self-consistent runs for 56 of the 58 of those that had both."}, "notes": ["These values belong to the calculated collinear order, which may well not be the real one, and another order would have others.", "The anisotropy is for 0 K, and includes the dipolar energy. We haven't tested the orbital moments against measurements.", "The remaining notes are on the crystal's structure and ground state.", "Without a U, the gap in r²SCAN+rVV10 of a compound with moments on an open d shell can be several times too narrow.", "r²SCAN+rVV10 can choose the wrong magnetic order, or give one to a crystal that really has none."], "caution": "Some of these results are doubtful; see the notes after them.", "structure": {"cell": {"a": 8.176, "b": 13.764, "c": 17.197, "beta": 97.85}, "sites": [["Mn", "4e", 0, 0.2051, 0.25], ["C", "8f", 0.0117, 0.358, 0.3852], ["C", "8f", 0.0217, 0.267, 0.5812], ["C", "8f", 0.0623, 0.1897, 0.5357], ["C", "8f", 0.1432, 0.2999, 0.6391], ["C", "8f", 0.1776, 0.4585, 0.0726], ["C", "8f", 0.1794, 0.3147, 0.3971], ["C", "8f", 0.2086, 0.0669, 0.8632], ["C", "8f", 0.2413, 0.366, 0.1885], ["N", "8f", 0.0256, 0.421, 0.0617], ["N", "8f", 0.0901, 0.3275, 0.1779], ["N", "8f", 0.2069, 0.2412, 0.349], ["N", "8f", 0.2116, 0.1493, 0.5457], ["H", "8f", 0.0263, 0.159, 0.0109], ["H", "8f", 0.0988, 0.301, 0.9269], ["H", "8f", 0.0862, 0.0351, 0.8536], ["H", "8f", 0.1218, 0.3593, 0.6781], ["H", "8f", 0.1767, 0.1584, 0.7603], ["H", "8f", 0.2059, 0.4895, 0.5287], ["I", "8f", 0.197, 0.0797, 0.1713]], "relaxed_in": "r²SCAN+rVV10", "starting_structure": "a measured one from the Crystallography Open Database"}, "values": {"anisotropy_constant_MJ_per_m3": 0.078, "anisotropy_energy_meV_per_magnetic_atom": 0.23, "easy_axis": "[1 0 0.49]", "hard_axis": "[1 0 −0.46]", "direction_is_clear_of_the_known_error": false, "spin_magnetisation_T": 0.12, "orbital_moments_μB": {"spins along [1 0 0.49]": {"Mn": 0.018, "I": 0.003}, "spins along b": {"Mn": 0.01, "I": 0.003}}}, "ground_state": {"method": "r²SCAN+rVV10", "program": "dft", "energy_above_hull_meV_per_atom": 232, "magnetic_order": "ferromagnetic", "kind_of_order_is_decided_in_this_method": false}, "notes_on_the_results": {"notes": ["Spin–orbit coupling is added to the collinear state by second variation. In r²SCAN the spin moments within atomic spheres are Mn 4.24 μB. Without spin–orbit coupling, and on a rough k-mesh, the gap is about 1.2 eV.", "The easiest direction comes out as [1 0 0.49]. Spins along b cost 0.233 meV per magnetic atom more, and along [1 0 −0.46], the hardest, 0.512. The barrier between the first two is K = 0.078 MJ/m³. In our tests on insulators semilocal functionals have missed by as much as this K, so which direction is easiest is in some doubt.", "In meV per magnetic atom, the energy along b less that along [1 0 0.49] is made of +0.232 from spin–orbit coupling in second variation and +0.001 from the dipolar fields between the atoms (without a sample's shape). Half the change in each element's spin–orbit energy is Mn +0.177, C +0.000, N +0.000, H +0.000, I +0.054. That splits what two elements cause together equally between them, and would add up to the first part if second order were exact.", "Orbital moments are means over a site's atoms, projected on orthogonalised (Löwdin) atomic orbitals, in second variation, and positive where parallel to the atom's spin.", "The anisotropy field 2|K|/M would be 1.61 T and the hardness 2.57, but no field, magnetic hardness or energy product is given as a value where μ₀M is under 0.2 T.", "The dipolar part is summed over the spin density of the run without spin–orbit coupling. It leaves out each atom's field on itself, taking an atom to be all the points that lie nearest to it. With touching spheres as the atoms, it would be −0.002 meV per magnetic atom, in place of +0.001.", "In its projected form, r²SCAN sees the spin density only along the direction that is being tested, so a tilt of the spins away from that direction has no exchange field.", "The finest k-mesh has 96 points, with a smearing of 0.05 eV. The directions are compared by their free energies at that smearing. The PAW data and the cutoff, of 561 eV, are the defaults of the DFT code.", "The remaining notes are on the crystal's structure and ground state.", "Its volume ends 5% smaller than in the measured structure from which it began. The calculation leaves out thermal and zero-point expansion.", "The magnetic order is undecided, since the lowest states are too close to rank with confidence. The spins lie 8.0 Å or more apart and hardly couple, so they would be paramagnetic at all but the lowest temperatures."]}, "run_times": {"this_property": ["r²SCAN single point (78 atoms, 12 k-points, spin-polarised): 15 s on 16 vCPUs (Intel Xeon).", "NumPy and SciPy, dipolar sum over the spin density: 53 s on 16 vCPUs (Intel Xeon).", "r²SCAN single point with force-theorem magnetic anisotropy, continued from the converged state, 2 runs (78 atoms, 12 k-points, spin-polarised): 43 s and 1.9 min (96-point k-mesh for the non-self-consistent bands) on 16 vCPUs (Intel Xeon).", "Together these used 61 vCPU-minutes."]}}